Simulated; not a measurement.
{"formula": "Bi3FeO6", "space_group": "Cmc2_1", "property": "band gap", "method": {"name": "HSE06, without phonons or spin–orbit coupling, but for the values that name the coupling", "program": "dft", "known_error": "In our tests on 44 magnetic insulators of 3d metals, HSE06 missed the measured gap, mostly an edge of absorption, by 0.7 eV on average, and was usually too wide."}, "notes": ["Excitations within a partly filled d shell can absorb light far below this gap.", "That is with the moments along c, and is only an estimate, since a magnet's band edges may be other states in the two methods.", "Coordinates of k are in the reciprocal axes of the conventional cell.", "The remaining notes are on the crystal's structure and ground state.", "r²SCAN+U can choose the wrong magnetic order, or give one to a crystal that really has none."], "structure": {"cell": {"a": 9.512, "b": 11.786, "c": 5.503}, "sites": [["Bi", "4a", 0, 0.1028, 0], ["Bi", "8b", 0.193, 0.3836, -0.0132], ["Fe", "4a", 0, 0.3063, 0.54], ["O", "4a", 0, 0.2744, 0.2079], ["O", "4a", 0, 0.4421, 0.7199], ["O", "8b", 0.1526, 0.034, 0.252], ["O", "8b", 0.1631, 0.2468, 0.7009]], "relaxed_in": "r²SCAN+U (U = 2.5 eV on Fe)", "starting_structure": "a calculated one from the Alexandria database"}, "values": {"band_gap_eV": 3.07, "gap_type": "indirect", "valence_top_at": "zone-boundary point k = (0, 1, 0.5)", "conduction_bottom_at": "zone-boundary point k = (0, 0, 0.5)", "least_direct_gap_eV": 3.42, "least_direct_gap_at": "zone-boundary point k = (0, 1, 0.5)", "band_gap_with_spin_orbit_eV": 2.92, "sizes_of_the_largest_moments_within_atomic_spheres_μB": {"Fe": 3.75, "O": 0.19}}, "ground_state": {"method": "r²SCAN+U", "program": "dft", "energy_above_hull_meV_per_atom": 70, "band_gap_eV": 2.28, "band_gap_with_spin_orbit_eV": 2.13, "magnetic_order": "antiferromagnetic"}, "notes_on_the_results": {"notes": ["The gap with spin–orbit coupling is HSE06's, less the 0.15 eV that the coupling takes from the gap in r²SCAN+U on this structure."]}, "run_times": {"this_property": ["HSE06 single point with band energies (20 atoms, 36 k-points, bands at 2 k-points, spin-polarised): 5.3 min on 16 vCPUs (Intel Xeon)."]}}